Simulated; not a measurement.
{"formula": "EuIn2As2", "space_group": "P6_3/mmc", "property": "formation and cohesive energy", "units": {"formation energy": "eV per atom", "cohesive energy": "eV per atom"}, "notes": ["The measured volume is a single paper's, mostly at room temperature, and other papers' can differ from it by 1 or 2%.", "These energies are for 0 K, without zero-point motion, and without spin–orbit coupling unless their method names it.", "The starting structure is a measured one from the Crystallography Open Database, with 10 atoms in the primitive cell.", "Each ground state has the lowest of a few collinear magnetic orders, which needn't be the real crystal's.", "A method without structure_from relaxed the crystal itself. Its time sums all of its runs on this crystal, with any search of magnetic orders. A method with structure_from starts from that ground state, whose runs its time leaves out, and so does one with relaxed_again_from, which then relaxes the crystal by its own method. Runs on elements and free atoms, which many crystals share, are mostly left out too. Machines differ, so like runs' times can differ severalfold. K-points are counted before symmetry."], "calculated": {"the local density approximation": [{"method": "LDA", "program": "our DFT code", "notes": ["Its PAW files were made for PBE, and in tests two programs' LDA formation energies typically differed by 0.01 eV per atom, and by 0.02 in oxides."], "values": {"formation energy": -0.641}, "volume_above_measured_percent": -5.5, "magnetic_order": "ferromagnetic, undecided", "vCPU_hours": 2.7, "longest_run": "Our DFT code, LDA single point (40 atoms, 72 k-points, spin-polarised, light settings): 2.1 min on 16 vCPUs (Intel Xeon)"}], "GGAs": [{"method": "BLYP", "program": "our DFT code", "values": {"formation energy": -0.649}, "volume_above_measured_percent": 11.8, "magnetic_order": "ferromagnetic, undecided", "vCPU_hours": 1.2, "longest_run": "Our DFT code, BLYP single point (10 atoms, 484 k-points, spin-polarised): 85 s on 4 vCPUs (Intel Xeon)"}, {"method": "PBE", "program": "our DFT code", "values": {"formation energy": -0.623}, "volume_above_measured_percent": 4.0, "magnetic_order": "ferromagnetic, undecided", "vCPU_hours": 1.9, "longest_run": "Our DFT code, PBE single point (10 atoms, 576 k-points, spin-polarised): 2.2 min on 4 vCPUs (Intel Xeon)"}, {"method": "PBEsol", "program": "our DFT code", "values": {"formation energy": -0.62}, "volume_above_measured_percent": -2.0, "magnetic_order": "ferromagnetic, undecided", "vCPU_hours": 2.2, "longest_run": "Our DFT code, PBEsol single point (10 atoms, 576 k-points, spin-polarised): 2.0 min on 4 vCPUs (Intel Xeon)"}, {"method": "revPBE", "program": "our DFT code", "values": {"formation energy": -0.595}, "volume_above_measured_percent": 7.1, "magnetic_order": "ferromagnetic, undecided", "vCPU_hours": 2.5, "longest_run": "Our DFT code, revPBE single point (10 atoms, 576 k-points, spin-polarised): 2.3 min on 4 vCPUs (Intel Xeon)"}, {"method": "RPBE", "program": "our DFT code", "values": {"formation energy": -0.588}, "volume_above_measured_percent": 8.3, "magnetic_order": "ferromagnetic, undecided", "vCPU_hours": 1.3, "longest_run": "Our DFT code, RPBE single point (10 atoms, 576 k-points, spin-polarised): 1.7 min on 4 vCPUs (Intel Xeon)"}], "GGAs with dispersion forces": [{"method": "PBE+D3", "program": "our DFT code", "values": {"formation energy": -0.605}, "volume_above_measured_percent": -0.5, "magnetic_order": "ferromagnetic, undecided", "vCPU_hours": 2.2, "longest_run": "Our DFT code, PBE+D3 single point (10 atoms, 576 k-points, spin-polarised): 2.0 min on 4 vCPUs (Intel Xeon)", "notes_on_the_results": {"notes": ["Its formation energy is from bcc Eu (space group Im-3m, antiferromagnetic in PBE+D3), fcc In (space group Fm-3m, not its usual form) and grey As (space group R-3m)."]}}, {"method": "revPBE+D3", "program": "our DFT code", "values": {"formation energy": -0.579}, "volume_above_measured_percent": -1.5, "magnetic_order": "ferromagnetic, undecided", "vCPU_hours": 2.1, "longest_run": "Our DFT code, revPBE+D3 single point with band energies (10 atoms, 576 k-points, bands at 11 k-points, spin-polarised): 1.9 min on 4 vCPUs (Intel Xeon)", "notes_on_the_results": {"notes": ["Its formation energy is from bcc Eu (space group Im-3m, antiferromagnetic in revPBE+D3), fcc In (space group Fm-3m, not its usual form) and grey As (space group R-3m)."]}}], "meta-GGAs": [{"method": "LAK", "program": "VASP 6.6.1", "values": {"formation energy": -0.757}, "volume_above_measured_percent": 7.3, "magnetic_order": "ferromagnetic, undecided"}, {"method": "r²SCAN", "program": "our DFT code", "values": {"formation energy": -0.8, "cohesive energy": 3.34}, "volume_above_measured_percent": 1.5, "magnetic_order": "ferromagnetic, undecided", "vCPU_hours": 3.2, "longest_run": "Our DFT code, r²SCAN single point (40 atoms, 72 k-points, spin-polarised, light settings): 2.2 min on 16 vCPUs (Intel Xeon)", "notes_on_the_results": {"notes": ["Its formation energy is from distorted bcc Eu (space group Cmme, antiferromagnetic in r²SCAN), tetragonal In (space group I4/mmm) and black As (space group Cmce, not its usual form)."]}}, {"method": "r²SCAN+D3", "program": "our DFT code", "values": {"formation energy": -0.802}, "volume_above_measured_percent": -0.4, "magnetic_order": "ferromagnetic, undecided", "vCPU_hours": 3.4, "longest_run": "Our DFT code, r²SCAN+D3 single point with band energies (10 atoms, 576 k-points, bands at 245 k-points, spin-polarised): 1.9 min on 16 vCPUs (Intel Xeon)", "notes_on_the_results": {"notes": ["Its formation energy is from distorted bcc Eu (space group Cmme, antiferromagnetic in r²SCAN+D3), fcc In (space group Fm-3m, not its usual form) and grey As (space group R-3m)."]}}, {"method": "r²SCAN+D4", "program": "our DFT code", "values": {"formation energy": -0.799}, "volume_above_measured_percent": 0.3, "magnetic_order": "ferromagnetic, undecided", "vCPU_hours": 2.8, "longest_run": "Our DFT code, r²SCAN+D4 single point (40 atoms, 72 k-points, spin-polarised, light settings): 2.1 min on 16 vCPUs (Intel Xeon)", "notes_on_the_results": {"notes": ["Its formation energy is from distorted bcc Eu (space group Cmme, antiferromagnetic in r²SCAN+D4), fcc In (space group Fm-3m, not its usual form) and grey As (space group R-3m)."]}}, {"method": "r²SCAN+rVV10", "program": "our DFT code", "values": {"formation energy": -0.795, "cohesive energy": 3.56}, "volume_above_measured_percent": -0.3, "magnetic_order": "ferromagnetic, undecided", "vCPU_hours": 2.4, "longest_run": "Our DFT code, r²SCAN+rVV10 single point with band energies (10 atoms, 576 k-points, bands at 245 k-points, spin-polarised): 2.1 min on 16 vCPUs (Intel Xeon)"}], "hybrid functionals": [{"method": "B3LYP", "program": "our DFT code", "values": {"formation energy": -0.769}, "volume_above_measured_percent": 7.9, "magnetic_order": "ferromagnetic, undecided", "vCPU_hours": 19, "longest_run": "Our DFT code, B3LYP relaxation (10 atoms, 72 k-points, spin-polarised, 7 steps): 13 min on 16 vCPUs (Intel Xeon)", "notes_on_the_results": {"notes": ["Its formation energy is from distorted bcc Eu (space group Cmme, antiferromagnetic in the lowest state that our search found in B3LYP), tetragonal In (space group I4/mmm) and grey As (space group R-3m)."]}}, {"method": "HSE06", "program": "our DFT code", "values": {"formation energy": -0.736}, "volume_above_measured_percent": 2.5, "magnetic_order": "ferromagnetic, undecided", "vCPU_hours": 13, "longest_run": "Our DFT code, HSE06 relaxation (10 atoms, 72 k-points, spin-polarised, 5 steps): 9.5 min on 16 vCPUs (AMD EPYC)", "notes_on_the_results": {"notes": ["Its formation energy is from distorted bcc Eu (space group Cmme, antiferromagnetic in the lowest state that our search found in HSE06), tetragonal In (space group I4/mmm) and grey As (space group R-3m)."]}}, {"method": "HSE06+D3", "program": "our DFT code", "values": {"formation energy": -0.747}, "volume_above_measured_percent": -2.9, "magnetic_order": "ferromagnetic, undecided", "vCPU_hours": 15, "longest_run": "Our DFT code, HSE06+D3 relaxation (10 atoms, 72 k-points, spin-polarised, 5 steps): 17 min on 16 vCPUs (Intel Xeon)", "notes_on_the_results": {"notes": ["Its formation energy is from distorted bcc Eu (space group Cmme, antiferromagnetic in the lowest state that our search found in HSE06+D3), fcc In (space group Fm-3m, not its usual form) and grey As (space group R-3m)."]}}, {"method": "HSEsol", "program": "our DFT code", "values": {"formation energy": -0.755}, "volume_above_measured_percent": -1.1, "magnetic_order": "ferromagnetic, undecided", "vCPU_hours": 28, "longest_run": "Our DFT code, HSEsol relaxation (10 atoms, 72 k-points, spin-polarised, 5 steps): 28 min on 16 vCPUs (Intel Xeon)", "notes_on_the_results": {"notes": ["Its formation energy is from distorted bcc Eu (space group Cmme, antiferromagnetic in the lowest state that our search found in HSEsol), tetragonal In (space group I4/mmm) and black As (space group Cmce; HSEsol puts this form 19 meV per atom lower than grey As)."]}}, {"method": "PBE0", "program": "our DFT code", "values": {"formation energy": -0.752}, "volume_above_measured_percent": 2.2, "magnetic_order": "ferromagnetic, undecided", "vCPU_hours": 28, "longest_run": "Our DFT code, PBE0 relaxation (10 atoms, 72 k-points, spin-polarised, 6 steps): 10 min on 16 vCPUs (Intel Xeon)", "notes_on_the_results": {"notes": ["Its formation energy is from distorted bcc Eu (space group Cmme, antiferromagnetic in the lowest state that our search found in PBE0), tetragonal In (space group I4/mmm) and grey As (space group R-3m)."]}}, {"method": "r²SCAN0", "program": "our DFT code", "values": {"formation energy": -0.871}, "volume_above_measured_percent": 1.1, "magnetic_order": "antiferromagnetic", "vCPU_hours": 23, "longest_run": "Our DFT code, r²SCAN0 relaxation (10 atoms, 72 k-points, spin-polarised, 5 steps): 13 min on 16 vCPUs (Intel Xeon)", "notes_on_the_results": {"notes": ["Its formation energy is from distorted bcc Eu (space group Cmme, antiferromagnetic in the lowest state that our search found in r²SCAN0), tetragonal In (space group I4/mmm) and grey As (space group R-3m)."]}}, {"method": "r²SCANh", "program": "our DFT code", "values": {"formation energy": -0.83}, "volume_above_measured_percent": 1.4, "magnetic_order": "antiferromagnetic, undecided", "vCPU_hours": 14, "longest_run": "Our DFT code, r²SCANh single point (10 atoms, 72 k-points, spin-polarised): 7.2 min on 16 vCPUs (Intel Xeon)", "notes_on_the_results": {"notes": ["Its formation energy is from distorted bcc Eu (space group Cmme, antiferromagnetic in the lowest state that our search found in r²SCANh), tetragonal In (space group I4/mmm) and grey As (space group R-3m)."]}}]}, "without_a_value": [{"methods": ["AM05 in VASP", "BEEF-vdW in VASP", "vdW-DF2 in VASP", "rev-vdW-DF2 in VASP", "optB86b-vdW in VASP", "optB88-vdW in VASP", "vdW-DF-cx in VASP", "vdW-DF3-opt2 in VASP", "rVV10 in VASP", "r²SCAN in VASP"], "why": "It gave no result. The electrons did not reach self-consistency."}, {"methods": ["SCAN in VASP"], "why": "Our set-up doesn't run it."}, {"methods": ["revTPSS in VASP"], "why": "Our set-up doesn't run it."}, {"methods": ["MS2 in VASP"], "why": "Our set-up doesn't run it."}, {"methods": ["OFR2 in VASP"], "why": "Our set-up doesn't run it."}]}